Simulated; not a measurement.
{"formula": "GdNi2Sn2", "space_group": "P4/nmm", "property": "Mössbauer parameters", "of": {"nucleus": "155Gd"}, "method": {"name": "r²SCAN", "program": "dft", "known_error": "In our tests its isomer shifts missed 17 measured ones by 0.02 mm/s on average, of a range of 0.7."}, "notes": ["The parameters are for atoms at rest. Velocities are for the γ ray of 86.5 keV. The coupling is eQVzz, for the ground level's tabulated quadrupole moment Q of +1270 mb (Stone, IAEA, INDC(NDS)-0833, 2021).", "The isomer shift is against a source in SmPd₃, from the density at the nucleus by a straight line that is fitted to the measured shifts of 17 sites. Thirteen of those sites are in closely related silicides, and none is in an oxide. In our tests on three metals, Vzz was 0.4 to 1.6 times the measured one.", "Spin–orbit coupling is left out, which can move the gradients at and beside Gd and Sn. In our tests it moved some heavy elements' by next to nothing, and Bi's in Bi₂Se₃ by over half.", "The gradients are those of the magnetic state, whose order, uneven filling of the orbitals or slight distortion can give a site a gradient or an asymmetry that the structure's symmetry forbids.", "The remaining notes are on the crystal's structure and ground state.", "r²SCAN can choose the wrong magnetic order in a metal."], "structure": {"origin_choice": 2, "cell": {"a": 4.365, "c": 10.104}, "sites": [["Gd", "2c", 0.25, 0.25, 0.2373], ["Ni", "2a", 0.75, 0.25, 0], ["Ni", "2c", 0.25, 0.25, 0.629], ["Sn", "2b", 0.75, 0.25, 0.5], ["Sn", "2c", 0.25, 0.25, 0.8741]], "relaxed_in": "r²SCAN", "starting_structure": "a calculated one from the Open Quantum Materials Database"}, "values": {"sites": {"Gd": {"isomer_shift_mm_per_s": 0.62, "quadrupole_coupling_mm_per_s": 1.58, "Vzz_1e21_V_per_m2": 3.58, "asymmetry": 0.05, "Vzz_axis": "along c"}}}, "ground_state": {"method": "r²SCAN", "program": "dft", "energy_above_hull_meV_per_atom": 0, "magnetic_order": "antiferromagnetic"}, "notes_on_the_results": {"notes": ["No hyperfine field is given, since in our tests at Eu and Gd its contact part was 3 to 8 times the whole measured field."]}, "run_times": {"this_property": ["r²SCAN single point with electric field gradients, 2 runs (20 atoms, spin-polarised): 57 s (256 k-points) and 90 s (512 k-points) on 16 vCPUs (AMD EPYC)."]}}